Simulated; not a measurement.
{"formula": "Mg3Au4Zn2", "space_group": "C2/m", "property": "optical response and colour of a metal", "method": {"name": "r²SCAN", "program": "dft", "known_error": "In our tests on 21 metals, its reflectance near 633 nm missed the measured one by 4 percentage points in the median, but by 19 to 28 in copper, TiN and AuAl₂, and in an earlier test by 38 in VN."}, "notes": ["The spectrum is that of independent particles, without local fields or spin–orbit coupling. The free electrons' damping isn't calculated, but taken as 0.1 eV. The transitions between bands are smeared by 0.1 eV, and their lifetimes, which would smooth peaks and dips, are left out.", "A reflectance is a flat surface's at normal incidence, and the colour is that of its mirror reflection in daylight. They and ε are means over polarisations. The film is free-standing and has that mean ε, and the sunlight is AM1.5G. The sphere is far smaller than the wavelength, and a value for a range is a mean over photon energy.", "r²SCAN puts the filled d bands of Au too high, so any transitions from them begin too low, in a true metal by some tenths of an eV.", "The lowest plasmon is taken as the first energy at which ε₁ rises through zero with an ε₂ under 2, or under 5 if that zero is sharp. The strongest peak of energy loss can lie far higher. Over 8 eV ε₁ often grazes zero, so the plasmon can be many eV wide, and another zero could have counted. Its energy hasn't been tested against measurement."], "values": {"unscreened_plasma_energy_of_free_electrons_eV": 7.26, "least_unscreened_plasma_energy_over_polarisations_eV": 6.71, "polarisation_of_plasmon_and_onset": "in the direction in which the crystal conducts best", "lowest_plasmon_eV": 9.32, "interband_onset_eV": null, "reflectance_percent": {"450 nm": 71, "550 nm": 78, "633 nm": 79, "650 nm": 79}, "permittivity_at_633_nm": {"ε1": -22, "ε2": 16}, "interband_ε2": {"0.5 eV": 80, "0.75 eV": 57, "1 eV": 38, "1.25 eV": 32, "1.5 eV": 27, "2 eV": 15, "3 eV": 7.6, "5 eV": 3.6}, "plasmonic_quality_−ε1/ε2_at_633_nm": 1.3, "colour_CIELAB": {"L*": 91, "a*": -1, "b*": 5, "C*": 5}, "sunlight_absorbed_by_an_opaque_piece_percent": 21, "daylight_through_a_10_nm_film_percent": 25, "width_of_hyperbolic_range_eV": 0.0, "absorption_of_a_small_sphere_in_water_um2_per_um3": {"400 to 700 nm": 14, "700 to 1350 nm": 2.5}, "mean_interband_ε2_from_800_to_2500_nm": 45}, "structure": {"cell": {"a": 8.895, "b": 4.026, "c": 8.68, "beta": 102.74}, "sites": [["Mg", "2a", 0, 0, 0], ["Mg", "4i", 0.3405, 0, 0.4283], ["Au", "4i", 0.0283, 0, 0.3387], ["Au", "4i", 0.3332, 0, 0.1111], ["Zn", "4i", 0.3344, 0, 0.7885]], "relaxed_in": "r²SCAN", "starting_structure": "a calculated one from the Alexandria database"}, "ground_state": {"method": "r²SCAN", "program": "dft", "energy_above_hull_meV_per_atom": 68, "magnetic_order": "none"}, "notes_on_the_results": {"notes": ["The free electrons' plasma energy is 7.26 eV (7.7 at 19° from a, 7.4 along b and 6.7 at 31° from c). The plasmon is given for light polarised in the direction in which the crystal conducts best. With the transitions between bands, the lowest plasmon lies at 9.32 eV, where that polarisation's ε₁ rises through zero and ε₂, with the free electrons' part, is 1.9.", "For light polarised in the direction in which the crystal conducts best, the ε₂ of the transitions between bands is already over 1 at 0.3 eV, the lowest energy that is looked at, so no onset is given. A clear window, in which it stays under 1 just above the plasmon, is looked for only where the plasmon lies under 5 eV.", "At 633 nm, depending on the polarisation, the reflectance runs from 74 to 83%, a contrast of 9 points.", "The absorption of a small sphere of it in water has no strong, clear peak between 0.5 and 5 eV, but rises to 127 μm² per μm³ by 5 eV. The sphere's plasmon needs ε₁ near −3.5 and a small ε₂."]}, "run_times": {"this_property": ["r²SCAN single point with independent-particle optics (9 atoms, 384 k-points, 192-point k-mesh for the optics, 113 bands, k·p interpolation between the k-points): 1.9 min on 4 vCPUs (AMD EPYC)."]}}